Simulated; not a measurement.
{"formula": "Rb2Cr2NpS6", "space_group": "C2/m", "property": "refractive index and optical absorption", "method": {"name": "r²SCAN by independent particles, moved to HSE06's gap, without excitons, local fields, phonons or spin–orbit coupling", "program": "dft", "known_error": "We have no test on magnets, and in our tests on 54 other crystals with direct gaps over 1.2 eV, it missed the refractive index measured below the gap by 3% on average."}, "notes": ["Spin–orbit coupling, which is left out, splits a partly filled f shell, and may change the gap and this spectrum markedly.", "HSE06 can open a false gap in a magnetic chalcogenide, pnictide or intermetallic compound of V, Cr, Fe, Co or Ni that is really a metal, or make a real gap far too wide: in one of our tests three times the measured one.", "The onsets share the error of HSE06's gap. We have no test on such magnets, and in our tests on four magnetic dioxides of actinides HSE06 missed the measured gap by 0.3 eV on average.", "The remaining notes are on the crystal's structure and ground state.", "A partly filled 5f shell has several states in r²SCAN, and a calculation can end in one that is up to 0.1 eV per atom above the lowest, with another gap and another ranking of the magnetic orders.", "The ground state's moments on neptunium are the spins alone, without the orbital moments that spin–orbit coupling brings. The real moments on neptunium, and their order, may be quite different, or they may vanish.", "r²SCAN puts the filled 5f levels of neptunium too high and the empty ones too low, so the real gap may be much wider than r²SCAN's.", "r²SCAN can choose the wrong magnetic order, or give one to a crystal that really has none."], "values": {"refractive_index_at_long_wavelengths": 2.31, "electronic_permittivity": 5.36, "refractive_index_at_589_nm": 2.46, "refractive_index_at_589_nm_by_polarisation": {"perpendicular to the ab plane": 2.22, "along a": 2.57, "along b": 2.58}, "birefringence_at_long_wavelengths": 0.266, "birefringence_at_589_nm": 0.357, "abbe_number": null, "onset_of_direct_absorption_at_1_per_μm_eV": 3.0, "onset_above_band_gap_eV": 0.55, "onset_of_direct_absorption_at_10_per_μm_eV": 3.45, "direct_absorption_at_589_nm_per_μm": 0, "efficiency_of_an_ideal_solar_cell_0.5_μm_thick_by_direct_absorption_percent": 4.1}, "structure": {"cell": {"a": 6.343, "b": 11.131, "c": 8.068, "beta": 104.5}, "sites": [["Rb", "4g", 0, 0.1624, 0], ["Cr", "4h", 0, 0.3334, 0.5], ["Np", "2c", 0, 0, 0.5], ["S", "4i", 0.307, 0, 0.3231], ["S", "8j", 0.235, 0.1806, 0.6743]], "relaxed_in": "r²SCAN", "starting_structure": "a calculated one from the Alexandria database"}, "ground_state": {"method": "r²SCAN", "program": "dft", "energy_above_hull_meV_per_atom": 0, "magnetic_order": "antiferromagnetic", "kind_of_order_is_decided_in_this_method": false}, "notes_on_the_results": {"notes": ["Every transition is moved up by 1.37 eV, which makes the least direct gap 2.52 eV, as in HSE06. The band gap in HSE06 is 2.45 eV, and without phonons nothing is absorbed between the two.", "The transition across r²SCAN's least direct gap is forbidden or nearly so: its Kane energy 2|p|²/m is under 0.01 eV. The first transition at that point whose mean Kane energy is 1 eV or more lies 2.30 eV higher.", "Direct absorption that is under 1 per μm, but can still matter in a thick piece, begins at the least direct gap of 2.52 eV.", "Some polarisation reaches 1 per μm at 2.99 eV, and at 3.16 eV all of them do, a spread of 0.17 eV. The first polarisation lies along a and the last perpendicular to the ab plane, 89° apart.", "Up to 10 eV, the mean ε₂, smoothed by 0.1 eV, has peaks of 4.6 at 3.9 eV, 7.2 at 4.7 eV and 4.9 at 7.1 eV.", "The mean index rises by 0.1383 from 656 to 486 nm, for an Abbe number of 10.5, which doesn't count, since the crystal absorbs at or near those wavelengths.", "The mean indices, the absorption, its onsets and the efficiency are from n and k averaged over the three principal polarisations, whose permittivities are the eigenvalues of the complex tensor. The electronic permittivity is the mean of those eigenvalues in the static limit, and so needn't be the mean index squared.", "Sunlight (AM1.5G) offers 6.8 mA/cm² above the band gap of 2.45 eV, of which a film 500 nm thick on a mirror, with no reflection at its front, absorbs 2.1 by direct transitions. With only the radiative loss of a perfect absorber with that gap, a film's efficiency would be 4.1%. That is as uncertain as the absorption near the edge.", "The shift exceeds the gap that it corrects, so the strength of the absorption near the edge is uncertain. Where that absorption is strong, the index is uncertain too, even at long wavelengths. A first run for the spectrum, which isn't listed, settled in another electronic state. It was repeated from the ground state's saved density, and its time includes finding that density again. That density is from an SCF without the optical output, with a smearing of 0.05 eV, starting moments of up to 3.04 μB (the ground state's reach 3.04) and the setting mixing: {negative_modes: turned}. The listed iterations are the optical run's alone. The same happened to the run for the transitions at the least direct gap. In a magnet one shift for all transitions is crude, and those within an ion's own shell, which colour many such crystals, are missing. With Np, spin–orbit coupling could lower the edge by anything from almost nothing to about 1.2 eV, and no value from this spectrum is corrected for that. If p, d or f levels of Np form a band edge, spin–orbit coupling mixes them, which can brighten a weak or forbidden transition, though not one that parity forbids, and can shrink the spread between polarisations. r²SCAN misplaces the f levels of Np, so the transitions from or to them are unreliable."]}, "run_times": {"this_property": ["HSE06 single point with band energies, 2 runs (22 atoms, 20 k-points, bands at 6 k-points, spin-polarised): 8.2 to 8.8 min each on 32 vCPUs (Intel Xeon).", "PBEsol+U single point, 2 runs (22 atoms, 9 k-points, spin-polarised): 22 to 65 s each on 4 vCPUs (Intel Xeon).", "PBEsol+U search for the lowest filling of the orbitals (22 atoms, 9 k-points, spin-polarised, light settings): 2.4 min on 4 vCPUs (Intel Xeon).", "r²SCAN single point with independent-particle optics, 2 runs (22 atoms, 80 k-points, spin-polarised): 7.3 min (1 k-point for the optics, 77 empty bands) and 89 min (144 empty bands, k·p interpolation between the k-points) on 16 vCPUs (Intel Xeon).", "Together these used 35 vCPU-hours."]}}